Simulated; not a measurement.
{"title": "On GaN(0001), with three Cl for every four top Ga atoms, one Ga atom takes 1 hfac in exchange for the surface's halide", "sort": "ligand exchange", "process": "A model of a step in thermal atomic layer etching. Materials and reagents are varied systematically, so this pair needn't be a known or workable etch.", "surface": "GaN(0001), with three Cl for every four top Ga atoms. The reacting atom is one of the top Ga atoms, chosen for its bonds to Cl. It starts with 3 N and 2 Cl as neighbours, of which no Cl is terminal.", "notation": "Each energy is that of its equation's right side less the left, so it's negative where energy is released. What isn't in square brackets is a gas. hfac is hexafluoroacetylacetonate.", "series": [{"series": "On chlorides, heavier halides and chlorinated surfaces, a metal atom takes 1 hfac in exchange for the surface's halide", "what_changes": "the surface", "here": "GaN(0001), with three Cl for every four top Ga atoms"}, {"series": "On GaN(0001), with three Cl for every four top Ga atoms, one Ga atom takes 1 of an anionic ligand in exchange for the surface's halide", "what_changes": "the ligand", "here": "hfac"}, {"series": "On GaN(0001), with three Cl for every four top Ga atoms, one Ga atom takes one hfac after another", "what_changes": "their number", "here": 1}], "method": {"slab": "The slab was cut from the bulk crystal, with 4 bilayers, and H on three in four of the back's N atoms, which fills its bands. The lowest 2 bilayers and those H are held. For this record DFT relaxed all but the 57 held atoms of the slab's 114 (Ga₄₈N₄₈H₉Cl₉), in a periodic cell of 11.01 by 11.01 Å at 120° (1.05 nm²) that is 32.5 Å high.", "dft": "Plane-wave PAW DFT in our DFT code, with a cutoff of 570 eV (around which the plane waves fade out), a 2×2 mesh of k-points shifted from Γ by 0.5 and 0.5 of a step, Gaussian smearing of 0.02 eV and a dipole correction. Each gas is one molecule in a box, at the same cutoff. Structures were converged on r²SCAN+rVV10's own forces, to 0.03 eV/Å unless a doubt says otherwise, by our optimiser, in which a learned potential only chooses the next point. Each energy is then a single point with a search for lower electronic states, magnetic ones included. The values in HSE06-D3(BJ), rev-vdW-DF2, RPBE and ωB97M-V are such single points on r²SCAN+rVV10's structures, and not those methods' own minima or saddles. RPBE has no dispersion term, so can put a state that dispersion binds, as it does a large adsorbed molecule, far too high.", "search": "Each changed surface was searched with the potential PET-MAD-S 1.6, learned from r²SCAN without spin, with D3(BJ) added, in 144 relaxations from random starts, short hot dynamics, ligands placed anew and hops of anions. Only forms in which every ligand is whole and bonded to the reacting atom, and no other metal atom has moved by over 1.6 Å, were counted. Molecules' shapes and spins were searched with the learned potential OrbMol-v2. DFT relaxed the lowest one or few of each, and its own lowest is given. A lower form may exist."}, "known_errors": ["This sort missed our check against the temperatures at which chlorosilanes and TiCl₄ begin to etch fluoride powders, which tests only an order. Over 17 cases, the energy of an atom's whole removal from one flat face in r²SCAN+rVV10 put 28 of 38 like pairs (74%) in the measured order, where the mark was 75% and chance gives 50%. Those cases rest on seven slabs, and no other ligand or sort of surface was tested.", "A search with twice the effort and another seed led DFT to a form of one of the changed surfaces over 0.1 eV lower in 11 of 46 repeated cases (by up to 1.33 eV). Those repeats were made without any deeper search. On halides, slabs with 1.5 to 2.1 times the atoms changed 12 cases' energies by 0.076 eV on average (2.1% of their mean size), and by at most 0.22. VASP, on the same structures and where it found the same total moments, changed 26 cases' energies by 0.035 eV on average (1.3% of their mean size), and by at most 0.18. A finer k-mesh changed 24 cases' energies by 0.007 eV on average (0.2% of their mean size), and by at most 0.08.", "With two or more ligands on the atom, one search alone can miss a far lower form. ", "Molecules and crystals passed our check of the changes between like cases, against measured or tabulated enthalpies, which include the vibrations that these energies lack. r²SCAN+rVV10's mean errors, with their shares of the enthalpies' mean size, were 0.17 eV (5%) for 19 sublimations of halides, 0.10 eV (9%) for 13 gaseous dimers and adducts, 0.31 eV (33%) for 9 gas reactions that each exchange two to four F for Cl (half of it from InF₃ alone) and 0.33 eV (35%) for 4 reactions that form gaseous acetylacetonates. In the first two groups its values mostly lie above the enthalpies. On r²SCAN+rVV10's structures the four shares were 4, 8, 50 and 52% in HSE06-D3(BJ); 11, 10, 39 and 46% in rev-vdW-DF2; 43, 42, 41 and 53% in RPBE; 4, 5, 35 and 24% in ωB97M-V.", "Energies are electronic ones, extrapolated to no smearing, with no zero-point, thermal or entropy terms and no spin–orbit coupling. They hold for this slab and coverage, and the slab's size wasn't varied for this case.", "These are differences between minima. No barrier was calculated, nor any decomposition of the ligands, and each gas is the one written molecule, though some would condense or form larger ones."], "doubts": ["The slab is undoped, so the field of the crystal's spontaneous polarisation isn't screened by carriers."], "values": [{"quantity": "energy to take up the last ligand from its acid", "definition": "[the starting surface] + Hhfac → [the surface with 1 hfac on its Ga atom and 1 Cl fewer] + HCl", "eV": {"r²SCAN+rVV10": 0.23, "HSE06-D3(BJ)": 0.47, "rev-vdW-DF2": 0.64, "RPBE": 1.93, "ωB97M-V": 0.11}, "agreement": "The 4 methods with dispersion agree on the sign, and span 0.53 eV, at least twice the size of r²SCAN+rVV10's value. RPBE, without dispersion, has the same sign as r²SCAN+rVV10."}], "notes": ["With 1 hfac, 1 of the surface's own Cl has gone to a new site, and that state's energy includes this, on which the methods can differ much."], "states": {"about": "All of these are r²SCAN+rVV10's, unless a key names another method. An atom's number is its place in the cell, and a bonded neighbour is any atom within about 1.3 times the sum of the covalent radii. A slab's gap and edges are those of the whole thin slab at its k-points, surface states and underside included, so they aren't the material's own. Those points omit Γ, so they can overstate even the slab's gap, and serve only to compare states. The dipole is the whole cell's, and is positive where its positive end is on top. Numbers differ from state to state. Positions are those of the reacting atom, its ligands and their bonded neighbours, or of the atoms around a vacancy, with the vacuum along +z.", "each": [{"state": "the starting surface", "formula": "Ga₄₈N₄₈H₉Cl₉", "bonded_neighbours_Å": {"Ga90": "N74 1.95, N78 1.97, N81 1.98, Cl111 2.58, Cl107 2.64"}, "bonds_that_tie_it_to_the_surface_Å": {"Ga90": [1.95, 1.97, 1.98, 2.58, 2.64]}, "bader_charges_e": {"Ga90": 1.68}, "gap_eV": {"r²SCAN+rVV10": 3.03, "HSE06-D3(BJ)": 3.75}, "band_edges_from_the_vacuum_eV": {"r²SCAN+rVV10": {"highest_filled": -7.92, "lowest_empty": -4.89}, "HSE06-D3(BJ)": {"highest_filled": -8.5, "lowest_empty": -4.75}}, "dipole_e_Å": -2.03, "positions_Å": "N74 3.71 -0.10 14.73; N78 3.63 3.10 14.79; N81 6.39 1.68 14.70; Ga90 4.57 1.50 15.44; Cl107 2.76 0.96 17.29; Cl111 6.00 0.35 17.26"}, {"state": "the surface with 1 hfac on its Ga atom and 1 Cl fewer", "formula": "Ga₄₈C₅H₁₀N₄₈O₂Cl₈F₆", "other_starts_relaxed_by_dft_lie_higher_by_eV": [0.0, 0.12, 0.17], "bonded_neighbours_Å": {"Ga90": "O114 1.87, N74 1.93, N78 1.93, N81 1.94"}, "bonds_that_tie_it_to_the_surface_Å": {"Ga90": [1.93, 1.93, 1.94]}, "ligands'_bonds_to_metal_atoms_Å": ["hfac: O114–Ga90 1.87, O126–Ga88 1.88"], "rise_from_its_starting_place_Å": -0.08, "bader_charges_e": {"Ga90": 1.78, "O114": -1.27, "O126": -1.28, "sum over the ligands": -0.77}, "gap_eV": {"r²SCAN+rVV10": 2.14, "HSE06-D3(BJ)": 2.87}, "band_edges_from_the_vacuum_eV": {"r²SCAN+rVV10": {"highest_filled": -7.22, "lowest_empty": -5.08}, "HSE06-D3(BJ)": {"highest_filled": -7.83, "lowest_empty": -4.96}}, "dipole_e_Å": -2.15, "positions_Å": "N74 3.65 -0.01 14.75; N78 3.69 3.17 14.77; N81 6.43 1.55 14.78; Ga88 1.86 3.18 15.42; Ga90 4.58 1.56 15.36; O114 4.70 1.36 17.21; C115 4.52 1.63 18.43; C116 5.50 0.96 19.43; F117 5.96 1.87 20.31; F118 6.55 0.41 18.83; F119 4.85 0.02 20.12; C120 3.58 2.44 19.03; C121 2.56 3.20 18.46; C122 1.87 4.19 19.43; F123 2.64 4.46 20.49; F124 0.73 3.65 19.88; F125 1.61 5.35 18.83; O126 2.09 3.15 17.29; H127 3.71 2.59 20.09"}, {"state": "Hhfac", "formula": "C₅H₂O₂F₆", "bonded_neighbours_Å": {"H1": "O14 1.01"}, "bader_charges_e": {"H1": 0.65, "O14": -1.16}}, {"state": "HCl", "formula": "HCl", "bonded_neighbours_Å": {"H1": "Cl2 1.28"}, "bader_charges_e": {"H1": 0.29, "Cl2": -0.29}}]}, "run_times": ["r²SCAN+rVV10 relaxation in our DFT code, with the learned potential PET-MAD choosing the steps, 5 runs (114 to 127 atoms): 104 to 315 s each on 16 vCPUs (AMD EPYC, Intel Xeon).", "r²SCAN+rVV10 single point in our DFT code, with a search for lower electronic states, 5 runs (114 to 127 atoms): 192 to 298 s each on 16 vCPUs (AMD EPYC, Intel Xeon).", "search for low forms with the learned potential PET-MAD and D3(BJ), 2 runs (114 to 127 atoms): 1,699 to 3,644 s each on 16 vCPUs (AMD EPYC).", "rev-vdW-DF2 single point in our DFT code, with a search for lower electronic states, 2 runs (114 to 127 atoms): 103 to 173 s each on 16 vCPUs (AMD EPYC, Intel Xeon).", "RPBE single point in our DFT code, with a search for lower electronic states, 2 runs (114 to 127 atoms): 128 to 130 s each on 16 vCPUs (AMD EPYC).", "HSE06-D3(BJ) single point in our DFT code, with a search for lower electronic states, 2 runs (114 to 127 atoms): 27 to 32 s each on one H100.", "ωB97M-V single point in our DFT code, with a search for lower electronic states, 2 runs (114 to 127 atoms): 76 to 77 s each on one H100.", "search for a molecule's low forms with the learned potential OrbMol-v2, 2 runs (2 to 15 atoms): 9 to 82 s each on 8 vCPUs (AMD EPYC).", "r²SCAN+rVV10 relaxation of a molecule in our DFT code, with the learned potential OrbMol-v2 choosing the steps, 2 runs (2 to 15 atoms): 13 to 27 s each on 16 vCPUs (AMD EPYC).", "r²SCAN+rVV10 single point of a molecule in our DFT code, with a search for lower electronic states (15 atoms): 29 s on 16 vCPUs (AMD EPYC).", "rev-vdW-DF2 single point of a molecule in our DFT code, with a search for lower electronic states (15 atoms): 20 s on 16 vCPUs (AMD EPYC).", "RPBE single point of a molecule in our DFT code, with a search for lower electronic states (15 atoms): 13 s on 16 vCPUs (AMD EPYC).", "HSE06-D3(BJ) single point of a molecule in our DFT code, with a search for lower electronic states (15 atoms): 19 s on one H200.", "ωB97M-V single point of a molecule in our DFT code, with a search for lower electronic states (15 atoms): 22 s on one H200.", "r²SCAN+rVV10 single point of a molecule in our DFT code, with a search for lower electronic states (2 atoms): 37 s on 8 vCPUs (AMD EPYC).", "rev-vdW-DF2 single point of a molecule in our DFT code, with a search for lower electronic states (2 atoms): 21 s on 8 vCPUs (AMD EPYC).", "RPBE single point of a molecule in our DFT code, with a search for lower electronic states (2 atoms): 9 s on 8 vCPUs (AMD EPYC).", "HSE06-D3(BJ) single point of a molecule in our DFT code, with a search for lower electronic states (2 atoms): 17 s on 8 vCPUs (AMD EPYC).", "ωB97M-V single point of a molecule in our DFT code, with a search for lower electronic states (2 atoms): 60 s on 8 vCPUs (AMD EPYC)."]}